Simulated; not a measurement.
{"formula": "CaPd4ZnAl2", "space_group": "R-3m", "property": "electric field gradients and quadrupole couplings", "method": {"name": "r²SCAN", "program": "our DFT code", "known_error": "In our tests on 74 crystals, 83 quadrupole couplings of various elements lay typically 10% from the measured ones, and within 25% four times in five, though small ones can be far off."}, "notes": ["The gradients are for atoms at rest. Vzz is the tensor's principal value of largest size. A coupling is the size of eQVzz/h, for the isotope's tabulated quadrupole moment Q (Stone, IAEA, INDC(NDS)-0833, 2021). A site's number counts its element's sites in the structure's order."], "caution": "Some of these results are doubtful; see the notes after them.", "values": {"sites": {"Ca": {"Vzz_1e21_V_per_m2": -2.16, "asymmetry": 0.0, "isotope": "43Ca", "quadrupole_coupling_size_MHz": 2.14, "highest_NQR_line_MHz": 0.458}, "Pd1": {"Vzz_1e21_V_per_m2": 2.09, "asymmetry": 0.0, "isotope": "105Pd", "quadrupole_coupling_size_MHz": 33.4, "highest_NQR_line_MHz": 10.0}, "Pd2": {"Vzz_1e21_V_per_m2": 3.31, "asymmetry": 0.0, "isotope": "105Pd", "quadrupole_coupling_size_MHz": 52.9, "highest_NQR_line_MHz": 15.9}, "Zn": {"Vzz_1e21_V_per_m2": -1.36, "asymmetry": 0.0, "isotope": "67Zn", "quadrupole_coupling_size_MHz": 4.02, "highest_NQR_line_MHz": 1.21}, "Al": {"Vzz_1e21_V_per_m2": 2.18, "asymmetry": 0.0, "Vzz_axis": "along c (towards a neighbouring Pd)", "isotope": "27Al", "quadrupole_coupling_size_MHz": 7.74, "highest_NQR_line_MHz": 2.32}}}, "structure": {"cell": {"a": 4.294, "c": 25.281}, "sites": [["Ca", "3a", 0, 0, 0], ["Pd", "6c", 0, 0, 0.1306], ["Pd", "6c", 0, 0, 0.4026], ["Zn", "3b", 0, 0, 0.5], ["Al", "6c", 0, 0, 0.2371]], "relaxed_in": "r²SCAN", "starting_structure": "a calculated one from the Alexandria database"}, "ground_state": {"method": "r²SCAN", "program": "our DFT code", "energy_above_hull_meV_per_atom": 72, "magnetic_order": "none"}, "notes_on_the_results": {"notes": ["By Löwdin's projections, Al's p orbital along the axis of Vzz holds 0.77 electrons, and the two across it 0.85 each on average. These counts move charge from anions to cations, so they compare only between sites with like neighbours, and to about 0.03 electron. In our tests an imbalance of under 0.2 electron followed the gradient poorly.", "The gradient at Pd1 and Pd2 is what is left of large parts that cancel. In our repeats of gradients over 0.3 × 10²¹ V/m² that passed our other checks, our DFT code's and VASP's sizes differed by over a quarter at 3 of 36 sites of Pd and 12 of 55 of Pt.", "At Ca, Pd1, Pd2 and Zn, a coarser mesh of k-points may change the gradient by up to a quarter, or by 0.04 × 10²¹ V/m² where it is small."]}, "run_times": {"this_property": ["Our DFT code, r²SCAN single point with electric field gradients (8 atoms, 3,200 k-points): 30 s on 16 vCPUs (Intel Xeon).", "Our DFT code, r²SCAN single point with electric field gradients (8 atoms, 1,350 k-points): 28 s on 4 vCPUs (Intel Xeon).", "Our DFT code, r²SCAN single point (8 atoms, 722 k-points): 19 s on 4 vCPUs (Intel Xeon).", "Together these used 11 vCPU-minutes."]}}